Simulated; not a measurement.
{"formula": "Sr2Zn2O2TeSe", "space_group": "P3m1", "property": "effective masses", "method": {"name": "r²SCAN without spin–orbit coupling or phonons, as the bare bands' conductivity masses, averaged over each edge's carriers at 300 K", "program": "The DFT code and BoltzTraP2 26.3.1", "known_error": "In our tests against HSE06 with spin–orbit coupling, r²SCAN's mean masses were 8% off for the electrons of 12 semiconductors and 13% off for the holes of nine, which were mostly too light."}, "notes": ["A carrier's mass is the harmonic mean over directions.", "The distance to the next band is the least at one k-point, among the states within 0.1 eV of the edge.", "Spin–orbit coupling on its heavy atoms can change the masses markedly.", "Values are capped at 50 mₑ. A heavier mass is only rough, and the interpolation's noise can make it far too light.", "The remaining notes are on the crystal's structure and ground state.", "The gap of an oxide of Zn, Cd, In or tetravalent Sn in r²SCAN is often half the real one.", "With spin–orbit coupling a gap in r²SCAN is usually too narrow, so it needn't be nearer the real one than the gap without."], "values": {"electron_mass_mₑ": 0.24, "electron_masses_by_direction_mₑ": {"in the ab plane": 0.18, "along c": 0.6}, "electron_density_of_states_mass_mₑ": 0.26, "effective_density_of_conduction_states_at_300_K_per_cm3": 3.3e+18, "conduction_bottom_at": "Γ", "distance_to_the_next_conduction_band_eV": 1.4, "hole_mass_mₑ": 0.66, "hole_masses_by_direction_mₑ": {"in the ab plane": 0.44, "along c": "over 50"}, "hole_density_of_states_mass_mₑ": 2.1, "effective_density_of_valence_states_at_300_K_per_cm3": 7.4e+19, "valence_top_at": "Γ", "distance_to_the_next_valence_band_eV": 0.0}, "structure": {"cell": {"a": 4.108, "c": 12.067}, "sites": [["Sr", "1a", 0, 0, 0], ["Sr", "1b", "1/3", "2/3", 0.4803], ["Zn", "1c", "2/3", "1/3", 0.2718], ["Zn", "1c", "2/3", "1/3", 0.7916], ["O", "1c", "2/3", "1/3", 0.4283], ["O", "1c", "2/3", "1/3", 0.9483], ["Te", "1a", 0, 0, 0.6977], ["Se", "1b", "1/3", "2/3", 0.198]], "relaxed_in": "r²SCAN", "starting_structure": "a calculated one from the Open Quantum Materials Database"}, "ground_state": {"method": "r²SCAN", "program": "dft", "energy_above_hull_meV_per_atom": 13, "magnetic_order": "none"}, "notes_on_the_results": {"notes": ["Holes, whose edge lies at Γ: 0.44 mₑ in the ab plane and 1500 along c, with a harmonic mean of 0.66. Their density-of-states mass, with all bands and valleys, is 2.05 mₑ. Two bands meet at the edge."]}, "run_times": {"this_property": ["r²SCAN single point with band energies, 5 runs (8 atoms, 72 k-points): from 9 s (bands at 1 k-point) to 30 s (bands at 137 k-points) on 4 vCPUs (AMD EPYC), summing to 99 s.", "r²SCAN single point with band energies, 2 runs (8 atoms, 72 k-points, bands at 320 k-points): 13 to 15 s each on 16 vCPUs (AMD EPYC).", "BoltzTraP2, band interpolation and Boltzmann transport (8 atoms, 3 bands, 291 irreducible k-points): 30 s on 4 vCPUs (AMD EPYC).", "Together these used 16 vCPU-minutes."]}}